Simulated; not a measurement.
{"formula": "C2H5O2N", "space_group": "P2_1", "property": "relaxed structure and formation energy", "method": {"name": "r²SCAN+rVV10", "program": "dft", "known_error": "On molecular and organic crystals with hydrogen in our tests, none with a Hubbard U, it put 14 formation energies 0.1 eV per atom below their measured enthalpies, and made volumes 5% too small, on average. Its competing phases and elements may have used any of our builds. Put on one zero, their energies agreed within 0.13 meV per atom in nine of ten, but about one magnetic run in fifty ended in another state."}, "notes": ["The hull is built from a list of measured and predicted phases of these elements, in the same method. Most of those were relaxed by a learned potential and then loosely by DFT, which in a few left the potential's cell as it was.", "The formation energy leaves out zero-point energy, which matters with so much hydrogen, and in our tests those of compounds rich in N–H bonds lay 0.06 to 0.19 eV per atom below their measured enthalpies.", "The cohesive energy is relative to free atoms, and not to free molecules.", "An organic compound can lie far above the hull and still keep, since its bonds change only over high barriers.", "A label such as C1 counts that element's sites, in the structure's order.", "The formation energy is relative to graphite, H₂ molecules, O₂ molecules and N₂ molecules.", "In a crystal of molecules, the gap in r²SCAN+rVV10 was typically 35 to 45% narrower than by G₀W₀ in our tests."], "values": {"formation_energy_eV_per_atom": -0.636, "energy_above_hull_meV_per_atom": 91, "cohesive_energy_eV_per_atom": 4.4, "band_gap_eV": 5.64, "gap_is_direct": false, "least_direct_gap_eV": 5.75, "density_g_per_cm3": 1.68, "volume_Å3_per_atom": 7.43, "magnetic_order": "none", "dimensions_of_bonding": 0, "is_polar": true, "nearest_neighbours_Å": {"H–N": 1.03, "C–H": 1.09, "C–O": 1.26}, "neighbours": {"C1": "2 H at 1.09 Å (109° apart), 1 N at 1.47 Å and 1 C at 1.52 Å (N–C–C 112°)", "C2": "2 O at 1.26 Å (125° apart) and 1 C at 1.52 Å", "H1 and H2": "1 C at 1.09 Å", "H3": "1 N at 1.03 Å, facing 1 O at 2.09 Å (N–H···O 134°)", "H4": "1 N at 1.05 Å, facing 1 O at 1.69 Å (N–H···O 173°)", "H5": "1 N at 1.04 Å, facing 1 O at 1.77 Å (N–H···O 175°)", "O1 and O2": "1 C at 1.26 Å", "N": "3 H (1 at 1.03, 1 at 1.04 and 1 at 1.05 Å) and 1 C at 1.47 Å"}, "lowest_mixture_of_other_formulas": [{"formula": "(NH4)2CO3·H2O", "space_group": "Pnma", "share_of_atoms": 0.85, "formation_energy_eV_per_atom": -0.855, "structure_is_from": "OQMD"}, {"formula": "C", "share_of_atoms": 0.15}], "energy_above_that_mixture_meV_per_atom": 91}, "measured": ["Measured at 294 K: a = 5.093 Å, b = 6.274 Å, c = 5.385 Å and β = 113.19° (Acta Crystallographica E, 2002; COD 2201044). The relaxed volume is 6.0% smaller. In the measured cell, the relaxed fractional coordinates put every atom but H within 0.12 Å of its measured place, and every H within 0.25 Å. A measured place of H is often rough, above all where it was found with X-rays, which hardly see H and put it too near the atom that it is bonded to.", "Measured: formation enthalpy -528.1 kJ/mol (298.15 K, Active Thermochemical Tables evaluation).", "Measured: volume 7.89 Å³/atom (290 K, diffraction).", "Measured: volume 7.74 Å³/atom (100 K, diffraction).", "Measured: volume 7.78 Å³/atom (150 K, diffraction)."], "structure": {"cell": {"a": 5.021, "b": 6.016, "c": 5.384, "beta": 113.94}, "sites": [["C", "2a", 0.1182, 0, 0.2678], ["C", "2a", 0.1442, 0.9826, 0.5589], ["H", "2a", 0.0888, 0.4328, 0.8752], ["H", "2a", 0.128, 0.1765, 0.2236], ["H", "2a", 0.3481, 0.7168, 0.2591], ["H", "2a", 0.3559, 0.912, 0.0372], ["H", "2a", 0.4388, 0.44, 0.6267], ["O", "2a", 0.0824, 0.5155, 0.4015], ["O", "2a", 0.3937, 0.9457, 0.7419], ["N", "2a", 0.3594, 0.8849, 0.232]], "relaxed_in": "r²SCAN+rVV10", "before_relaxation": {"source": "a measured one from the Crystallography Open Database", "space_group": "P2_1", "cell": {"a": 5.093, "b": 6.274, "c": 5.385, "beta": 113.19}, "sites": [["C", "2a", 0.1115, 0, 0.2699], ["C", "2a", 0.1335, 0.9899, 0.561], ["H", "2a", 0.063, 0.4378, 0.857], ["H", "2a", 0.123, 0.1438, 0.222], ["H", "2a", 0.34, 0.7478, 0.266], ["H", "2a", 0.349, 0.9068, 0.071], ["H", "2a", 0.48, 0.4298, 0.647], ["O", "2a", 0.0926, 0.5157, 0.4026], ["O", "2a", 0.3774, 0.964, 0.7427], ["N", "2a", 0.3502, 0.8874, 0.2373]]}}, "notes_on_the_results": {"notes": ["DFT reaches this structure both by itself and after a learned potential has taken the relaxation's first steps. No distortion of lower symmetry was looked for, except any that an order of spins or orbitals brings, so the crystal may be unstable against one.", "Its volume ends 6% smaller than in the measured structure from which it began. The calculation leaves out thermal and zero-point expansion.", "The strongest bonds, judged by their lengths, form separate C₂H₅O₂N groups, and the shortest contact between those is H–O at 1.69 Å. Between atoms other than H it is O–N at 2.74 Å.", "Another structure of this formula, a measured one (COD 2006947) in space group P2_1/c, made of separate C₄H₂O₄ and NH₄ groups, lies 3 meV per atom below the crystal, which counts as a tie, and its volume is about 9% larger.", "No moments survive from a start with parallel spins.", "The band gap is indirect, from a point near k = (0.07, 0, 0.23) to a point near k = (0, 0.39, 0). The least direct gap lies at a point near k = (0.17, 0.25, −0.13). Here k is in the reciprocal axes of the conventional cell."]}, "run_times": {"relaxation_and_ground_state": ["The learned potential PET-MAD, first guess at the structure, which DFT may not use (20 atoms): 18 s on 4 vCPUs (AMD EPYC).", "r²SCAN+rVV10 single point, 2 runs (20 atoms, 60 k-points, spin-polarised): 6 to 8 s each on 16 vCPUs (AMD EPYC).", "r²SCAN+rVV10 relaxation, 4 runs (20 atoms): from 7 s (60 k-points, 11 steps) to 11 s (252 k-points, 2 steps) on 16 vCPUs (AMD EPYC), summing to 40 s.", "r²SCAN+rVV10 single point with band energies, 2 runs (20 atoms, 60 k-points): 6 s (bands at 37 k-points) and 8 s (bands at 122 k-points) on 16 vCPUs (AMD EPYC).", "r²SCAN+rVV10 single point with band energies (20 atoms, 60 k-points, bands at 10 k-points): 8 s on 4 vCPUs (AMD EPYC).", "Together these used 20 vCPU-minutes."]}}